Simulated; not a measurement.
{"formula": "Ta3Ru4Sn", "space_group": "Pmmm", "property": "optical response and colour of a metal", "method": {"name": "r²SCAN", "program": "dft", "known_error": "In our tests on 21 metals, its reflectance near 633 nm missed the measured one by 4 percentage points in the median, but by 19 to 28 in copper, TiN and AuAl₂, and in an earlier test by 38 in VN."}, "notes": ["The spectrum is that of independent particles, without local fields or spin–orbit coupling. The free electrons' damping isn't calculated, but taken as 0.1 eV. The transitions between bands are smeared by 0.1 eV, and their lifetimes, which would smooth peaks and dips, are left out.", "A reflectance is a flat surface's at normal incidence, and the colour is that of its mirror reflection in daylight. They and ε are means over polarisations. The film is free-standing and has that mean ε, and the sunlight is AM1.5G. The sphere is far smaller than the wavelength, and a value for a range is a mean over photon energy.", "The lowest plasmon is taken as the first energy at which ε₁ rises through zero with an ε₂ under 2, or under 5 if that zero is sharp. The strongest peak of energy loss can lie far higher. Over 8 eV ε₁ often grazes zero, so the plasmon can be many eV wide, and another zero could have counted. Its energy hasn't been tested against measurement."], "values": {"unscreened_plasma_energy_of_free_electrons_eV": 4.38, "least_unscreened_plasma_energy_over_polarisations_eV": 2.33, "polarisation_of_plasmon_and_onset": "along a", "lowest_plasmon_eV": 23.21, "interband_onset_eV": null, "reflectance_percent": {"450 nm": 55, "550 nm": 56, "633 nm": 51, "650 nm": 51}, "permittivity_at_633_nm": {"ε1": 18, "ε2": 24}, "interband_ε2": {"0.5 eV": 27, "0.75 eV": 15, "1 eV": 21, "1.25 eV": 22, "1.5 eV": 21, "2 eV": 25, "3 eV": 26, "5 eV": 14}, "colour_CIELAB": {"L*": 79, "a*": -3, "b*": -1, "C*": 3}, "sunlight_absorbed_by_an_opaque_piece_percent": 45, "daylight_through_a_10_nm_film_percent": 14, "width_of_hyperbolic_range_eV": 0.36, "absorption_of_a_small_sphere_in_water_um2_per_um3": {"400 to 700 nm": 7.4, "700 to 1350 nm": 4.7}, "mean_interband_ε2_from_800_to_2500_nm": 20}, "structure": {"cell": {"a": 3.383, "b": 4.328, "c": 8.672}, "sites": [["Ta", "1a", 0, 0, 0], ["Ta", "2r", 0, 0.5, 0.2457], ["Ru", "1f", 0.5, 0.5, 0], ["Ru", "1h", 0.5, 0.5, 0.5], ["Ru", "2s", 0.5, 0, 0.2458], ["Sn", "1c", 0, 0, 0.5]], "relaxed_in": "r²SCAN", "starting_structure": "a calculated one from the Alexandria database"}, "ground_state": {"method": "r²SCAN", "program": "dft", "energy_above_hull_meV_per_atom": 86, "magnetic_order": "none"}, "notes_on_the_results": {"notes": ["The free electrons' plasma energy is 4.38 eV (6.0 along a, 4.0 along b and 2.3 along c). The plasmon is given for light polarised along a, where the crystal conducts best. That polarisation's ε₁ first rises through zero at 1.37 eV, but with an ε₂ of 12 that is too damped to count as a plasmon. The lowest zero that is sharp, or has little loss, is the plasmon at 23.21 eV.", "Up to 8 eV, the mean ε₂ of the transitions between bands has a local peak of 30 at 2.3 eV. For light polarised along a, the ε₂ of the transitions between bands is already over 1 at 0.3 eV, the lowest energy that is looked at, so no onset is given. A clear window, in which it stays under 1 just above the plasmon, is looked for only where the plasmon lies under 5 eV.", "At 633 nm, by axis, ε is 16 + 12i along a, 20 + 29i along b and 19 + 32i along c. Depending on the polarisation, it reflects 43% along a, 55% along b and 56% along c, a contrast of 14 points by the unrounded values.", "Between 0.5 and 5 eV, a small sphere of it in water absorbs with its most prominent peak at 1.38 eV, where its cross-section for each volume is 6.0 μm² per μm³ and ε is 0.21 + 11i for the polarisation that absorbs most. By 5 eV that cross-section has risen further, to 39. The sphere's plasmon needs ε₁ near −3.5 and a small ε₂.", "From 0.61 eV to 0.97 eV the crystal is hyperbolic: ε₁ is negative for one polarisation and positive for another, and in both larger in size than ε₂. The loss matters least at 0.76 eV, where ε is −51 + 19i along a, −1.8 + 21i along b and 35 + 17i along c. Its lower end is set by the positive ε₁, and just beyond it ε is 16 + 17i along c. Its upper end is set by the positive ε₁, and just beyond it ε is 34 + 34i along c."]}, "run_times": {"this_property": ["r²SCAN single point with independent-particle optics (8 atoms, 480 k-points, 240-point k-mesh for the optics, 136 bands, k·p interpolation between the k-points): 2.4 min on 4 vCPUs (Intel Xeon)."]}}